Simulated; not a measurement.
{"formula": "C20H20MnN6O10", "space_group": "P-1", "property": "magnetic ground state among collinear orders", "method": {"name": "r²SCAN+rVV10", "program": "dft", "known_error": "On insulators without a U in our tests, it told rightly whether a magnet has a net moment or is an antiferromagnet in 124 of 135, missed measured ordered moments by 0.4 μB on average, and gave an order to 9 of 22 that really have none. Its competing phases and elements may have used any of our builds. Put on one zero, their energies agreed within 0.13 meV per atom in nine of ten, but about one magnetic run in fifty ended in another state."}, "notes": ["The moments are spins alone, and a site's is that within a sphere whose radius is about 0.4 of its atom's shortest bond.", "Without a U, the gap in r²SCAN+rVV10 of a compound with moments on an open d shell can be several times too narrow."], "caution": "Some of these results are doubtful; see the notes after them.", "values": {"magnetic_order": "ferromagnetic", "kind_of_order_is_decided_in_this_method": false, "net_moment_μB_per_formula_unit": 5.0, "magnetisation_T": 0.11, "site_moments_μB": {"Mn": 4.2}, "list_of_orders": [{"order": "spins opposed in none of the Mn–Mn pairs at 5.62 Å, all at 7.70 Å and none at 12.51 Å", "energy_meV_per_magnetic_atom": -0.2}, {"order": "spins opposed in none of the Mn–Mn pairs at 5.62 Å, all at 7.70 Å and all at 12.51 Å", "energy_meV_per_magnetic_atom": -0.1}, {"order": "spins opposed in none of the Mn–Mn pairs at 5.62 Å, none at 7.70 Å and all at 12.51 Å", "energy_meV_per_magnetic_atom": 0.0}, {"order": "parallel spins", "energy_meV_per_magnetic_atom": 0}, {"order": "spins opposed in all of the Mn–Mn pairs at 5.62 Å, all at 7.70 Å and all at 12.51 Å", "energy_meV_per_magnetic_atom": 0.1}]}, "structure": {"cell": {"a": 5.624, "b": 7.702, "c": 12.512, "alpha": 81.35, "beta": 91.63, "gamma": 88.82}, "sites": [["Mn", "1a", 0, 0, 0], ["C", "2i", 0.0593, 0.613, 0.1294], ["C", "2i", 0.1767, 1.004, 0.235], ["C", "2i", 0.2149, 0.8918, 0.4312], ["C", "2i", 0.2892, 0.5076, 0.8832], ["C", "2i", 0.2987, 0.3403, 0.9381], ["C", "2i", 0.3112, 0.8982, 0.3292], ["C", "2i", 0.3323, 0.8051, 0.523], ["C", "2i", 0.3535, 0.2803, 0.5908], ["C", "2i", 0.4506, 0.2772, 0.49], ["C", "2i", 0.4745, 0.1914, 0.6817], ["O", "2i", 0.0021, 0.9078, 0.7442], ["O", "2i", 0.1332, 0.443, 0.4055], ["O", "2i", 0.2492, 0.9974, 0.1403], ["O", "2i", 0.2993, 0.9094, 0.9102], ["O", "2i", 0.3936, 0.3427, 0.3046], ["N", "2i", 0.0616, 0.5345, 0.8413], ["N", "2i", 0.0794, 0.266, 0.9299], ["N", "2i", 0.3168, 0.3608, 0.3934], ["H", "2i", -0.004, 0.648, 0.7972], ["H", "2i", 0.0449, 0.9576, 0.4354], ["H", "2i", 0.2431, 0.6276, 0.1524], ["H", "2i", 0.1863, 0.3497, 0.5968], ["H", "2i", 0.212, 0.9012, 0.8414], ["H", "2i", 0.2603, 0.8024, 0.6026], ["H", "2i", 0.4195, 0.6079, 0.871], ["H", "2i", 0.4467, 0.2692, 0.9822], ["H", "2i", 0.4527, 0.9623, 0.8915], ["H", "2i", 0.4012, 0.1919, 0.7608]], "relaxed_in": "r²SCAN+rVV10", "starting_structure": "a measured one from the Crystallography Open Database"}, "ground_state": {"method": "r²SCAN+rVV10", "program": "dft", "energy_above_hull_meV_per_atom": 298}, "notes_on_the_results": {"notes": ["By their coarse meshes of k-points, the list's energies can be several meV off.", "The lowest orders that were compared lie within 1 meV per magnetic atom of each other, so in this method the crystal would order only below about 10 K, if at all, unless other pairs of spins couple more strongly.", "Its volume ends 7% smaller than in the measured structure from which it began. The calculation leaves out thermal and zero-point expansion.", "The magnetic order is undecided, since the lowest states are too close to rank with confidence. One of them has opposed spins and no net moment, and the values are for another.", "No state is clearly lower than this one, of those found from 12 collinear starts. The list's distances and energies, per Mn, are from rougher runs with fewer k-points, on the structure relaxed from parallel spins. With the full k-points, and relaxed only where that promised a gain, the best other state lies 0.1 meV per Mn lower. That is so slight that parallel spins are shown by convention. The list leaves out further states, from +0.1 up.", "Other spin states of Mn were relaxed from the one that is given, of a net 5 μB per Mn, with any net moment held. They kept its symmetry, so another distortion could lower them. The state of 3 μB lies 553 meV per Mn higher, and has no gap, so it may well need such a distortion. Holding a net 1 μB per Mn in place of 5 costs 1.8 eV with no atom moved, so that wasn't relaxed."]}}